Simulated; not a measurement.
{"formula": "SmCuPb", "space_group": "P6_3mc", "property": "Seebeck coefficient against doping and temperature", "of": {"carriers": "electrons"}, "method": {"name": "Boltzmann equation at a constant relaxation time, on r²SCAN's bands with spin–orbit coupling", "program": "VASP 6.6.1 and BoltzTraP2 26.3.1", "known_error": "In our tests on six undoped semimetals at 300 K, it had the wrong sign in four, and missed the measured coefficients by 9 to 177 μV/K. In later tests with our DFT code on ScAs and WSi₂, whose bands overlap by over 1 eV, it had the right signs, and missed their small coefficients by up to 7 μV/K. Our only test on a doped crystal whose bands overlap by over 0.1 eV in r²SCAN was Cu₃SbSe₄, which is really a semiconductor, and there it missed measured coefficients by up to 340 μV/K."}, "notes": ["The bands are VASP's, with its own PAW files, since our DFT code can't give spin–orbit coupling with the PAW files that we made to hold 4f in the core. So their gap without the coupling can differ from the ground state's.", "Each mass is that of one parabolic band with as many electrons and the same conductivity or Seebeck coefficient. Those are of the electrons alone, and count the undoped crystal's own among them.", "The values without an axis are for grains of all orientations side by side.", "While one sign of carrier conducts, the coefficient depends on how the relaxation time changes with energy, and not on its length. The second set of values has scattering in proportion to the density of states, which in doped crystals missed measurements by more, nearly always falling short, and sometimes had the wrong sign. Among undoped semimetals it had the measured sign in CoSi, NbP, NbAs, TaAs and ScAs, but on r²SCAN's bands not in Fe₂VAl.", "Doping only moves the Fermi level in the static crystal's bands, which is crude at 10²¹ per cm³. Phonon drag and polarons are left out, and whether the crystal can be so doped or so heated isn't calculated.", "The remaining notes are on the crystal's structure and ground state.", "A real form can lie above another if it is made at high pressure or temperature. DFT can also misrank two forms, as r²SCAN puts rutile above anatase, and hcp Co above bcc.", "Sm is calculated as trivalent, with its 4f electrons held in the core, so their moment and levels are left out. Its PAW file is pslibrary's, regenerated with an added f projector that was set by agreement with VASP.", "The ground state's values with spin–orbit coupling are our DFT code's without it, plus the changes that VASP finds in r²SCAN, since our DFT code can't add it with our PAW files that hold 4f electrons in the core."], "caution": "Some of these results are doubtful; see the notes after them.", "values": {"net_doping_per_cm3": [1e+18, 1e+19, 1e+20, 1e+21], "seebeck_coefficient_microvolt_per_K": {"300 K": [-20, -20, -21, -21], "600 K": [-31, -32, -34, -39], "900 K": [-36, -36, -39, -50]}, "seebeck_coefficient_with_scattering_by_density_of_states_microvolt_per_K": {"300 K": [23, 23, 20, 16], "600 K": [49, 49, 48, 28], "900 K": [44, 45, 47, 41]}, "seebeck_coefficient_by_axis_microvolt_per_K": {"a": {"300 K": [-18, -18, -18, -16], "600 K": [-27, -27, -29, -29], "900 K": [-30, -31, -33, -38]}, "c": {"300 K": [-33, -33, -35, -43], "600 K": [-55, -56, -61, -74], "900 K": [-61, -62, -70, -92]}}, "conductivity_over_relaxation_time_1e18_per_ohm_m_s": {"300 K": [56, 57, 59, 82], "600 K": [57, 57, 59, 81], "900 K": [59, 59, 60, 79]}, "conductivity_over_relaxation_time_by_axis_1e18_per_ohm_m_s": {"a": {"300 K": [72, 72, 75, 98], "600 K": [72, 72, 75, 96], "900 K": [73, 73, 75, 93]}, "c": {"300 K": [25, 25, 27, 50], "600 K": [27, 27, 29, 51], "900 K": [30, 30, 32, 52]}}, "undoped_seebeck_coefficient_microvolt_per_K": {"300 K": -20, "600 K": -31, "900 K": -36}, "undoped_seebeck_coefficient_with_scattering_by_density_of_states_microvolt_per_K": {"300 K": 23, "600 K": 49, "900 K": 44}, "undoped_seebeck_coefficient_by_axis_microvolt_per_K": {"a": {"300 K": -18, "600 K": -27, "900 K": -30}, "c": {"300 K": -33, "600 K": -55, "900 K": -61}}, "undoped_conductivity_over_relaxation_time_1e18_per_ohm_m_s": {"300 K": 56, "600 K": 57, "900 K": 59}, "undoped_conductivity_over_relaxation_time_by_axis_1e18_per_ohm_m_s": {"a": {"300 K": 72, "600 K": 72, "900 K": 73}, "c": {"300 K": 25, "600 K": 27, "900 K": 30}}, "undoped_carriers_of_each_sign_per_cm3": {"300 K": 3.2e+20, "600 K": 3.5e+20, "900 K": 4.1e+20}, "fermi_level_above_the_conduction_band_bottom_eV": {"300 K": [0.12, 0.12, 0.13, 0.25], "600 K": [0.1, 0.1, 0.12, 0.23], "900 K": [0.08, 0.08, 0.09, 0.22]}, "conductivity_mass_in_electron_masses": {"300 K": [0.42, 0.43, 0.44, 0.6], "600 K": [0.49, 0.49, 0.5, 0.64], "900 K": [0.57, 0.57, 0.58, 0.69]}, "seebeck_mass_in_electron_masses": {"300 K": [1.3, 1.3, 1.3, 1.5], "600 K": [1.4, 1.4, 1.4, 1.5], "900 K": [1.4, 1.4, 1.4, 1.5]}, "highest_power_factor_over_relaxation_time_1e10_W_per_m_K2_s": {"300 K": 3.6, "600 K": 12, "900 K": 19}, "doping_at_that_power_factor_per_cm3": {"300 K": 1e+21, "600 K": 1e+21, "900 K": 1e+21}, "seebeck_coefficient_at_that_power_factor_microvolt_per_K": {"300 K": -21, "600 K": -39, "900 K": -50}, "overlap_of_these_bands_eV": 0.83}, "structure": {"cell": {"a": 4.624, "c": 7.539}, "sites": [["Sm", "2a", 0, 0, 0], ["Cu", "2b", "1/3", "2/3", 0.1762], ["Pb", "2b", "1/3", "2/3", 0.7695]], "relaxed_in": "r²SCAN", "starting_structure": "a calculated one from the Materials Project"}, "ground_state": {"method": "r²SCAN", "program": "our DFT code", "energy_above_hull_meV_per_atom": 26, "magnetic_order_without_4f_moments": "none"}, "notes_on_the_results": {"notes": ["The undoped crystal's own electrons and holes change the coefficient by 10 μV/K or more up to 10²¹ per cm³ at 300 K, up to 10²¹ at 600 K and up to 10²¹ at 900 K, and the second set's often at heavier doping and lower temperature too. Those values hang on the overlap, and on giving electrons and holes the same relaxation time. r²SCAN can close a real gap. In our DFT code and without spin–orbit coupling, HSE06 gives these bands no gap.", "The bands have an overlap of 0.83 eV, against an overlap of 0.80 eV without spin–orbit coupling. A narrow gap or an overlap can change much with the method, and these results with it. The 4f electrons of Sm are held in the core. That leaves out their moments, which would scatter the carriers, and their levels, which may lie in the gap and trap them.", "Within 0.3 eV of their bottom, the conduction bands have minima at a point near k = (0.49, 0.02, 0) (5 valleys, in one spin–orbit branch). Here k is in the reciprocal axes of the conventional cell. Valleys with a barrier of under 15 meV between them count as one. Where the coupling parts the spins, a valley that is named for a point may lie beside it.", "BoltzTraP2 interpolated the bands from 671 k-points that symmetry leaves distinct, and misses further points in and around the overlap by about 2 meV.", "If the real crystal has a gap, even HSE06 may leave it too narrow or closed, since the structure was relaxed without one, which can move the bonds that set it.", "The undoped values hang on the overlap, and the coefficient above all on the assumption that electrons and holes have the same relaxation time. At 300, 600 and 900 K the two sets disagree even in its sign, so the bands alone don't settle it.", "The highest power factor is sought among the dopings of 10¹⁷ to 10²¹ per cm³ that give the coefficient the carriers' own sign, and leave the Fermi level within 0.5 eV of the overlap. At 300, 600 and 900 K it is still rising at one of those limits. At 300, 600 and 900 K its coefficient is under 100 μV/K in size, so the carriers' own conduction of heat would leave a poor thermoelectric.", "The remaining notes are on the crystal's structure and ground state.", "The crystal lies 26 meV per atom above another structure of this formula, one from OQMD in space group F-43m."]}, "run_times": {"this_property": ["VASP, r²SCAN single point, 2 runs (6 atoms): 44 s (48 k-points, light settings) and 3.1 min (486 k-points) on 4 vCPUs (AMD EPYC).", "VASP, r²SCAN single point with band energies (6 atoms, 486 k-points, bands at 90 k-points): 2.2 min on 16 vCPUs (AMD EPYC).", "VASP, r²SCAN+SOC single point with band energies, 4 runs (6 atoms, 486 k-points): from 21 min (bands at 30 k-points) to 60 min (bands at 245 k-points) on 16 vCPUs (AMD EPYC), summing to 2.7 h.", "BoltzTraP2, band interpolation and Boltzmann transport (6 atoms, 22 bands, 671 irreducible k-points): 53 s on 4 vCPUs (Intel Xeon).", "BoltzTraP2, band interpolation and search for valleys (6 atoms, 22 bands, 671 irreducible k-points): 34 s on 4 vCPUs (Intel Xeon).", "Together these used 45 vCPU-hours."]}}